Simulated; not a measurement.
{"formula": "Cs4NpO5", "space_group": "I4", "property": "band gap", "method": {"name": "HSE06, without phonons or spin–orbit coupling", "program": "dft", "known_error": "We have no test on such magnets, and in our tests on four magnetic dioxides of actinides HSE06 missed the measured gap by 0.3 eV on average."}, "notes": ["Whether the gap is direct is judged in the zone of the magnetic cell, which is twice as large as the crystal's primitive cell and folds its bands.", "Spin–orbit coupling, which is left out, splits a partly filled f shell, and may change this gap markedly.", "The remaining notes are on the crystal's structure and ground state.", "A partly filled 5f shell has several states in r²SCAN, and a calculation can end in one that is up to 0.1 eV per atom above the lowest, with another gap and another ranking of the magnetic orders.", "The ground state's moments on neptunium are the spins alone, without the orbital moments that spin–orbit coupling brings. The real moments on neptunium, and their order, may be quite different, or they may vanish.", "r²SCAN puts the filled 5f levels of neptunium too high and the empty ones too low, so the real gap may be much wider than r²SCAN's, as it was by 1.5 to 2 eV in our tests of three dioxides.", "r²SCAN+rVV10 can choose the wrong magnetic order, or give one to a crystal that really has none."], "caution": "The crystal's structure or ground state is in some doubt; see the notes after the results.", "values": {"band_gap_eV": 3.65, "gap_type": "direct", "least_direct_gap_eV": 3.65, "band_gap_with_spin_orbit_eV": null}, "structure": {"cell": {"a": 8.978, "c": 5.744}, "sites": [["Cs", "8c", 0.0927, 0.3025, 0], ["Np", "2a", 0, 0, 0.481], ["O", "2a", 0, 0, 0.1172], ["O", "8c", 0.0764, 0.2084, 0.4977]], "relaxed_in": "r²SCAN+rVV10", "starting_structure": "a calculated one from the Alexandria database"}, "ground_state": {"method": "r²SCAN+rVV10", "program": "dft", "energy_above_hull_meV_per_atom": 49, "band_gap_eV": 1.68, "band_gap_with_spin_orbit_eV": 1.4, "magnetic_order": "antiferromagnetic", "kind_of_order_is_decided_in_this_method": false}, "notes_on_the_results": {"notes": ["HSE06 with spin–orbit coupling isn't set up here for magnets. The change that the coupling makes in r²SCAN+rVV10 would leave a gap of 3.38 eV, but what it does to this partly filled shell there needn't hold in HSE06.", "The remaining notes are on the crystal's structure and ground state.", "The crystal lies 49 meV per atom above another structure of this formula, one built by analogy with a form of Tl₄NpO₅, in space group I4/m.", "The magnetic order is undecided, since the lowest states are too close to rank with confidence.", "The gap depends on the order: in r²SCAN+rVV10 and on the same k-points, another state, with a net moment of 1.0 μB per formula unit, has a gap that is 0.16 eV narrower."]}, "run_times": {"this_property": ["HSE06 single point with band energies, 2 runs (20 atoms, 18 k-points, bands at 6 k-points, spin-polarised): 6.5 to 12 min each on 16 vCPUs.", "PBEsol+U single point, 2 runs (20 atoms, 8 k-points, spin-polarised): 33 to 36 s each on 4 vCPUs (Intel Xeon).", "PBEsol+U search for the lowest filling of the orbitals (20 atoms, 8 k-points, spin-polarised, light settings): 21 s on 4 vCPUs (Intel Xeon).", "Together these used 4.9 vCPU-hours."]}}